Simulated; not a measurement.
{"formula": "AuHf3N2", "space_group": "P6_3/mmc", "property": "optical response and colour of a metal", "method": {"name": "r²SCAN", "program": "dft", "known_error": "In our tests on 21 metals, its reflectance near 633 nm missed the measured one by 4 percentage points in the median, but by 19 to 28 in copper, TiN and AuAl₂, and in an earlier test by 38 in VN."}, "notes": ["The spectrum is that of independent particles, without local fields or spin–orbit coupling. The free electrons' damping isn't calculated, but taken as 0.1 eV. The transitions between bands are smeared by 0.1 eV, and their lifetimes, which would smooth peaks and dips, are left out.", "A reflectance is a flat surface's at normal incidence, and the colour is that of its mirror reflection in daylight. They and ε are means over polarisations. The film is free-standing and has that mean ε, and the sunlight is AM1.5G. The sphere is far smaller than the wavelength, and a value for a range is a mean over photon energy.", "The lowest plasmon is taken as the first energy at which ε₁ rises through zero with an ε₂ under 2, or under 5 if that zero is sharp. The strongest peak of energy loss can lie far higher. Over 8 eV ε₁ often grazes zero, so the plasmon can be many eV wide, and another zero could have counted. Its energy hasn't been tested against measurement."], "values": {"unscreened_plasma_energy_of_free_electrons_eV": 4.11, "least_unscreened_plasma_energy_over_polarisations_eV": 3.72, "polarisation_of_plasmon_and_onset": "across c", "lowest_plasmon_eV": 15.01, "interband_onset_eV": null, "reflectance_percent": {"450 nm": 47, "550 nm": 58, "633 nm": 62, "650 nm": 64}, "permittivity_at_633_nm": {"ε1": -7.7, "ε2": 16}, "interband_ε2": {"0.5 eV": 53, "0.75 eV": 60, "1 eV": 47, "1.25 eV": 28, "1.5 eV": 24, "2 eV": 15, "3 eV": 9.2, "5 eV": 6.0}, "plasmonic_quality_−ε1/ε2_at_633_nm": 0.49, "colour_CIELAB": {"L*": 80, "a*": 0, "b*": 8, "C*": 8}, "sunlight_absorbed_by_an_opaque_piece_percent": 38, "daylight_through_a_10_nm_film_percent": 30, "width_of_hyperbolic_range_eV": 0.0, "absorption_of_a_small_sphere_in_water_um2_per_um3": {"400 to 700 nm": 22, "700 to 1350 nm": 4.7}, "mean_interband_ε2_from_800_to_2500_nm": 42}, "structure": {"cell": {"a": 3.25, "c": 18.929}, "sites": [["Au", "2b", 0, 0, 0.25], ["Hf", "2a", 0, 0, 0], ["Hf", "4f", "1/3", "2/3", 0.1341], ["N", "4f", "1/3", "2/3", 0.569]], "relaxed_in": "r²SCAN", "starting_structure": "a calculated one from the Open Quantum Materials Database"}, "ground_state": {"method": "r²SCAN", "program": "dft", "energy_above_hull_meV_per_atom": 99, "magnetic_order": "none"}, "notes_on_the_results": {"notes": ["The free electrons' plasma energy is 4.11 eV (4.3 across c and 3.7 along c). The plasmon is given for light polarised across c, where the crystal conducts best. That polarisation's ε₁ first rises through zero at 3.54 eV, but with an ε₂ of 5.7 that is too damped to count as a plasmon. The lowest zero that is sharp, or has little loss, is the plasmon at 15.01 eV.", "Up to 8 eV, the mean ε₂ of the transitions between bands has a local peak of 60 at 0.7 eV. For light polarised across c, the ε₂ of the transitions between bands is already over 1 at 0.3 eV, the lowest energy that is looked at, so no onset is given. A clear window, in which it stays under 1 just above the plasmon, is looked for only where the plasmon lies under 5 eV.", "At 633 nm, depending on the polarisation, it reflects 65% across c and 57% along c, a contrast of 8 points.", "Between 0.5 and 5 eV, a small sphere of it in water absorbs with its most prominent peak at 3.45 eV, where its cross-section for each volume is 57 μm² per μm³ and ε is −2.5 + 5.2i for the polarisation that absorbs most. The sphere's plasmon needs ε₁ near −3.5 and a small ε₂.", "From 0.52 eV to 0.96 eV, ε₁ is negative for one polarisation and positive for another, and that is the widest of several such stretches. But to count as hyperbolic it has to be larger in size than ε₂ in both, and no such range is 0.05 eV wide. Within that stretch it comes nearest at 0.82 eV, where ε is −22 + 64i across c and 18 + 54i along c."]}, "run_times": {"this_property": ["r²SCAN single point with independent-particle optics (12 atoms, 507 k-points, 193 bands, k·p interpolation between the k-points): 4.0 min on 4 vCPUs (Intel Xeon)."]}}